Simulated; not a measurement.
{"formula": "CdHClF2", "space_group": "P2_1/m", "property": "refractive index and optical absorption", "method": {"name": "r²SCAN+rVV10 by independent particles, moved to HSE06's gap, without excitons, local fields, phonons or spin–orbit coupling", "program": "dft", "known_error": "In our tests on 54 crystals with direct gaps over 1.2 eV, it missed the refractive index measured below the gap by 3% on average, while Abbe numbers were about a quarter too high, and absorption near the edge was often only half the measured."}, "notes": ["The onsets rest on HSE06's gap, which is too narrow in such halides, and leave out excitons, which lower a real edge and so take back part of that error. In our tests on five, that gap lay from 1.5 eV under the measured edge of absorption to 0.3 above it.", "The remaining notes are on the crystal's structure and ground state.", "The gap of a halide in r²SCAN+rVV10 is typically 25 to 35% too narrow, by our tests."], "caution": "The crystal's structure or ground state is in some doubt; see the notes after the results.", "values": {"refractive_index_at_long_wavelengths": 1.79, "electronic_permittivity": 3.2, "refractive_index_at_589_nm": 1.82, "refractive_index_at_589_nm_by_polarisation": {"perpendicular to the ab plane": 1.78, "along b": 1.8, "along a": 1.87}, "birefringence_at_long_wavelengths": 0.076, "birefringence_at_589_nm": 0.085, "abbe_number": 38, "onset_of_direct_absorption_at_1_per_μm_eV": 4.36, "onset_above_band_gap_eV": 0.29, "onset_of_direct_absorption_at_10_per_μm_eV": 5.55, "direct_absorption_at_589_nm_per_μm": 0, "efficiency_of_an_ideal_solar_cell_0.5_μm_thick_by_direct_absorption_percent": 0.0}, "structure": {"cell": {"a": 5.062, "b": 3.921, "c": 6.411, "beta": 104.57}, "sites": [["Cd", "2e", 0.1558, 0.25, 0.2565], ["H", "2e", 0.3847, 0.25, 0.8797], ["Cl", "2e", 0.7281, 0.25, 0.4389], ["F", "2e", 0.109, 0.25, 0.8967], ["F", "2e", 0.5812, 0.25, 0.8819]], "relaxed_in": "r²SCAN+rVV10", "starting_structure": "a calculated one from the Alexandria database"}, "ground_state": {"method": "r²SCAN+rVV10", "program": "dft", "energy_above_hull_meV_per_atom": 43, "magnetic_order": "none"}, "notes_on_the_results": {"notes": ["Every transition is moved up by 0.87 eV, which makes the least direct gap 4.28 eV, as in HSE06. The band gap in HSE06 is 4.07 eV, and without phonons nothing is absorbed between the two.", "The transition across r²SCAN+rVV10's least direct gap, at Γ, is allowed: its Kane energy 2|p|²/m is 1.64 eV, as a mean over polarisations. Another strong transition lies only 0.10 eV higher, and isn't counted.", "Some polarisation reaches 1 per μm at 4.30 eV, and at 5.29 eV all of them do, a spread of 0.99 eV. The first polarisation lies along b and the last nearly perpendicular to the ab plane, 90° apart.", "Up to 11 eV, the mean ε₂, smoothed by 0.1 eV, has peaks of 3.2 at 7.3 eV and 3.9 at 9.8 eV.", "The remaining notes are on the crystal's structure and ground state.", "The crystal's relaxation moved far from the starting structure.", "The crystal's strongest bonds, judged by their lengths, formed layers before its relaxation, and now form a three-dimensional network."]}, "run_times": {"this_property": ["HSE06 single point with band energies (10 atoms, 50 k-points, bands at 4 k-points): 13 s on 16 vCPUs (Intel Xeon).", "r²SCAN+rVV10 single point with independent-particle optics (10 atoms, 120 k-points, 60-point k-mesh for the optics, 71 bands, k·p interpolation between the k-points): 32 s on 4 vCPUs (Intel Xeon).", "r²SCAN+rVV10 single point with independent-particle optics (10 atoms, 120 k-points, 1 k-point for the optics, 16 empty bands): 18 s on 4 vCPUs (Intel Xeon).", "Together these used 6.8 vCPU-minutes."]}}